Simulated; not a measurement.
{"formula": "KLiGeO3", "space_group": "Cmcm", "property": "effective masses", "method": {"name": "r²SCAN without spin–orbit coupling or phonons, as the bare bands' conductivity masses, averaged over each edge's carriers at 300 K", "program": "The DFT code and BoltzTraP2 26.3.1", "known_error": "In our tests against HSE06 with spin–orbit coupling, r²SCAN's mean masses were 8% off for the electrons of 12 semiconductors and 13% off for the holes of nine, which were mostly too light."}, "notes": ["A carrier's mass is the harmonic mean over directions.", "The distance to the next band is the least at one k-point, among the states within 0.1 eV of the edge.", "Coordinates of k are in the reciprocal axes of the conventional cell.", "The remaining notes are on the crystal's structure and ground state.", "The gap in r²SCAN is typically 20 to 30% too narrow, by our tests."], "values": {"electron_mass_mₑ": 0.5, "electron_masses_by_direction_mₑ": {"along c": 0.37, "along a": 0.57, "along b": 0.64}, "electron_density_of_states_mass_mₑ": 0.5, "effective_density_of_conduction_states_at_300_K_per_cm3": 9e+18, "conduction_bottom_at": "Γ", "distance_to_the_next_conduction_band_eV": 1.74, "hole_mass_mₑ": 2.8, "hole_masses_by_direction_mₑ": {"along c": 1.3, "along b": 5.7, "along a": 9.1}, "hole_density_of_states_mass_mₑ": 7.4, "effective_density_of_valence_states_at_300_K_per_cm3": 5e+20, "valence_top_at": "near k = (0.56, 0, 0)", "distance_to_the_next_valence_band_eV": 0.0}, "structure": {"cell": {"a": 5.444, "b": 10.071, "c": 5.258}, "sites": [["K", "4c", 0, 0.2298, 0.25], ["Li", "4c", 0, 0.9199, 0.25], ["Ge", "4c", 0, 0.557, 0.25], ["O", "4c", 0, 0.7288, 0.25], ["O", "8e", 0.2742, 0, 0]], "relaxed_in": "r²SCAN", "starting_structure": "a calculated one from the Alexandria database"}, "ground_state": {"method": "r²SCAN", "program": "dft", "energy_above_hull_meV_per_atom": 38, "magnetic_order": "none"}, "run_times": {"this_property": ["r²SCAN single point with band energies, 2 runs (12 atoms, 72 k-points): 15 s (bands at 69 k-points) and 15 s (bands at 106 k-points) on 4 vCPUs (Intel Xeon).", "r²SCAN single point with band energies, 4 runs (12 atoms, 72 k-points): from 8 s (bands at 259 k-points) to 14 s (bands at 320 k-points) on 16 vCPUs (Intel Xeon), summing to 42 s.", "BoltzTraP2, band interpolation and Boltzmann transport (12 atoms, 7 bands, 682 irreducible k-points): 26 s on 4 vCPUs (AMD EPYC).", "Together these used 15 vCPU-minutes."]}}